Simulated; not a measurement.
{"formula": "TiVP", "space_group": "Pnma", "property": "Bader charges", "method": {"name": "r²SCAN, with Bader's analysis of the density", "program": "our DFT code", "known_error": "In our tests on over 100 crystals, our DFT code's and VASP's mean charges of an element differed by 0.01 e in the median, and by about 0.3 e at most, in perchlorates, where our DFT code's match a calculation with all the electrons."}, "notes": ["A Bader charge is not an oxidation state: in a salt it's usually smaller, and in an alloy it also counts how the atoms share the space.", "Our own script averages the atoms' charges, and gives any maximum of the density on a bond between two like atoms of a non-metal or metalloid to those atoms.", "Electrons between the atoms, as in an electride, count as an atom's unless the density has a maximum there."], "structure": {"cell": {"a": 6.332, "b": 3.34, "c": 7.632}, "sites": [["Ti", "4c", 0.0439, 0.25, 0.1677], ["V", "4c", 0.1329, 0.25, 0.5591], ["P", "4c", 0.2534, 0.25, 0.8601]], "relaxed_in": "r²SCAN", "starting_structure": "a calculated one from the Materials Project"}, "values": {"mean_charges_e": {"Ti": 1.28, "V": 0.62, "P": -1.9}, "mean_basin_volumes_Å3": {"Ti": 10.3, "V": 11.3, "P": 18.8}}, "ground_state": {"method": "r²SCAN", "program": "our DFT code", "energy_above_hull_meV_per_atom": 0, "magnetic_order": "none"}, "run_times": {"this_property": ["Our DFT code, r²SCAN single point with Bader charges (12 atoms, 540 k-points): 39 s on 4 vCPUs (AMD EPYC)."]}}